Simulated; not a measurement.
{"formula": "Ba2Ni2ClF7", "space_group": "P2_1/m", "property": "band gap and magnetic moments under pressure", "method": {"name": "r²SCAN+U (U = 2.4 eV on Ni), from cells of slightly less and more volume with the shape and atoms relaxed, at 0 K", "program": "dft", "known_error": "In our tests of r²SCAN on nine mostly stiff crystals without moments, the gap's dE/d ln V was on average 1.0 eV from the measured one and its dE/dP 7 meV per GPa, though a soft crystal's error per GPa can be many times that, and those tests say nothing of a magnet's slopes."}, "notes": ["The remaining notes are on the crystal's structure and ground state.", "In our tests on five chlorides and bromides, the gap in r²SCAN with a U was up to 1.5 eV too narrow. We have tested no fluoride, whose gap may be several eV too narrow.", "r²SCAN+U can choose the wrong magnetic order, or give one to a crystal that really has none."], "caution": "Some of these results are doubtful; see the notes after them.", "values": {"gap_slope_with_pressure_meV_per_GPa": 12.8, "gap_slope_with_log_volume_eV": -0.85, "least_direct_gap_slope_with_log_volume_eV": -1.29, "log_moment_slope_with_log_volume": 0.02, "hydrostatic_bulk_modulus_GPa": 66.7}, "structure": {"cell": {"a": 7.619, "b": 5.788, "c": 8.814, "beta": 106.7}, "sites": [["Ba", "2e", 0.169, 0.25, 0.4113], ["Ba", "2e", 0.2065, 0.25, 0.9284], ["Ni", "2e", 0.6737, 0.25, 0.2665], ["Ni", "2e", 0.685, 0.25, 0.826], ["Cl", "2e", 0.6213, 0.25, 0.5321], ["F", "2e", 0.7464, 0.25, 0.0644], ["F", "4f", 0.127, 0.5094, 0.1579], ["F", "4f", 0.1398, 0.5037, 0.6558], ["F", "4f", 0.4938, 0.4978, 0.1738]], "relaxed_in": "r²SCAN+U (U = 2.4 eV on Ni)", "starting_structure": "a measured one from the Crystallography Open Database"}, "ground_state": {"method": "r²SCAN+U", "program": "dft", "energy_above_hull_meV_per_atom": 0, "band_gap_eV": 4.72, "magnetic_order": "ferrimagnetic"}, "notes_on_the_results": {"notes": ["With 2% less and more volume (steps of 0.02 in ln V), and the shape and atoms relaxed, in the same magnetic order, the pressure changes by +1.39 and −1.28 GPa, which is a bulk modulus of 66.7 GPa. Each 1% of volume changes a by 0.46%, b by 0.23% and c by 0.32%, and the angles too.", "The r²SCAN+U gap changes by +15 meV when squeezed and by −19 meV when stretched, so dE/d ln V is −0.85 eV and dE/dP is 12.8 meV per GPa.", "The least direct gap changes by +24 meV when squeezed and by −27 meV when stretched, so its dE/d ln V is −1.29 eV and its dE/dP is 19.3 meV per GPa.", "The integral of the spin density's size, which is 0.33 μB per atom, changes by −0.03% when squeezed and by +0.03% when stretched, so d ln m/d ln V is 0.02.", "A slope of under 1 eV in the volume is within the method's error, so even its sign is unsure.", "The remaining notes are on the crystal's structure and ground state.", "Its opposed Ni moments are equal, as in an antiferromagnet, and it counts as ferrimagnetic only because no symmetry relates their sites."]}, "run_times": {"this_property": ["r²SCAN+U relaxation in a fixed cell, 7 runs (24 atoms, 120 k-points, spin-polarised): from 43 s to 2.6 min (both of those: 4 steps) on 16 vCPUs, summing to 9.6 min.", "r²SCAN+U single point with band energies, 3 runs (24 atoms, 120 k-points, bands at 57 k-points, spin-polarised): 55 to 95 s each on 16 vCPUs, summing to 3.5 min.", "Together these used 3.5 vCPU-hours."]}}